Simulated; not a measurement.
{"formula": "Mg(NO3)2·6H2O", "space_group": "P2_1/c", "property": "refractive index and optical absorption", "method": {"name": "r²SCAN+rVV10 by independent particles, moved to HSE06's gap, without excitons, local fields, phonons or spin–orbit coupling", "program": "dft", "known_error": "In our tests on three crystals of molecules or rare-gas atoms the refractive index was 6 to 9% too high, partly because their relaxed cells are denser than the measured ones."}, "notes": ["Local fields, which are strong in a molecule or a molecular ion, would lower the index most along its bonds, and can halve the birefringence.", "The nitrate ion also absorbs light near 4.1 eV, by an excitation within the ion, which a band gap leaves out (in water at 303 nm: Holliman et al., 2017, Sci. Rep. 7, 11105).", "The onsets rest on HSE06's gap, which is too narrow in such crystals, and leave out excitons, which lower a real edge and so take back much of that error, or reverse it. In our two tests, that gap lay 0.3 and 0.4 eV above the measured edge of absorption.", "Coordinates of k are in the reciprocal axes of the conventional cell.", "The remaining notes are on the crystal's structure and ground state.", "In a crystal of molecules, the gap in r²SCAN+rVV10 was typically 35 to 45% narrower than by G₀W₀ in our tests."], "caution": "Some of these results are doubtful; see the notes after them.", "structure": {"cell": {"a": 6.206, "b": 12.315, "c": 6.333, "beta": 95.05}, "sites": [["N", "4e", 0.469, 0.2035, 0.5456], ["H", "4e", 0.0695, 0.214, 0.0021], ["H", "4e", 0.1822, 0.6924, 0.5295], ["H", "4e", 0.192, 0.0592, 0.6539], ["H", "4e", 0.1996, 0.5673, 0.1424], ["H", "4e", 0.3742, 0.5121, 0.7657], ["H", "4e", 0.3997, 0.0853, 0.1079], ["Mg", "2a", 0, 0, 0], ["O", "4e", 0.0407, 0.6631, 0.556], ["O", "4e", 0.1425, 0.5073, 0.2186], ["O", "4e", 0.2778, 0.1922, 0.5896], ["O", "4e", 0.2994, 0.0315, 0.1548], ["O", "4e", 0.4111, 0.6229, 0.9654], ["O", "4e", 0.4593, 0.7031, 0.4871]], "relaxed_in": "r²SCAN+rVV10", "starting_structure": "a calculated one from the Materials Project"}, "values": {"refractive_index_at_long_wavelengths": 1.51, "electronic_permittivity": 2.27, "refractive_index_at_589_nm": 1.52, "refractive_index_at_589_nm_by_polarisation": {"at 18° from c": 1.38, "at 13° from a": 1.58, "along b": 1.59}, "birefringence_at_long_wavelengths": 0.193, "birefringence_at_589_nm": 0.205, "abbe_number": 51, "onset_of_direct_absorption_at_1_per_μm_eV": 5.86, "onset_above_band_gap_eV": 0.17, "onset_of_direct_absorption_at_10_per_μm_eV": 6.58, "direct_absorption_at_589_nm_per_μm": 0, "efficiency_of_an_ideal_solar_cell_0.5_μm_thick_by_direct_absorption_percent": 0.0}, "measured": ["Measured: refractive index 1.34 (nitromagnesite, at 589 nm, least principal value).", "Measured: refractive index 1.506 (nitromagnesite, at 589 nm, middle principal value).", "Measured: refractive index 1.506 (nitromagnesite, at 589 nm, greatest principal value).", "Measured: refractive index 1.344 (at 589 nm, least principal value)."], "ground_state": {"method": "r²SCAN+rVV10", "program": "dft", "energy_above_hull_meV_per_atom": 0, "magnetic_order": "none"}, "notes_on_the_results": {"notes": ["Every transition is moved up by 1.52 eV, which makes the least direct gap 5.74 eV, as in HSE06. The band gap in HSE06 is 5.69 eV, and without phonons nothing is absorbed between the two.", "The transition across r²SCAN+rVV10's least direct gap, at the zone-boundary point k = (0.5, 0, 0), is forbidden or nearly so: its Kane energy 2|p|²/m is under 0.01 eV. The first transition at that point whose mean Kane energy is 1 eV or more lies 1.07 eV higher.", "Some polarisation reaches 1 per μm at 5.80 eV, but from 6.06 to 6.24 eV none does, and only at 6.58 eV do they all. The first polarisation lies along b and the last at 19° from c, 90° apart. In between, the strongest absorption falls back to 0.00 per μm, at 6.18 eV.", "Up to 13 eV, the mean ε₂, smoothed by 0.1 eV, has a peak of 4.6 at 7.3 eV.", "A weaker band lies below the main absorption, and the onset at 1 per μm may be either's."]}, "run_times": {"this_property": ["HSE06 single point with band energies (54 atoms, 12 k-points, bands at 7 k-points): 43 s on 16 vCPUs (Intel Xeon).", "r²SCAN+rVV10 single point with independent-particle optics (54 atoms, 48 k-points, 24-point k-mesh for the optics, 227 bands, k·p interpolation between the k-points): 42 s on 16 vCPUs (AMD EPYC).", "r²SCAN+rVV10 single point with independent-particle optics (54 atoms, 48 k-points, 1 k-point for the optics, 79 empty bands): 18 s on 16 vCPUs (AMD EPYC).", "Together these used 27 vCPU-minutes."]}}